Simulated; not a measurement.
{"formula": "C14H12ClNO", "space_group": "Pc", "property": "effective masses", "method": {"name": "r²SCAN+rVV10 without spin–orbit coupling or phonons, as the bare bands' conductivity masses, averaged over each edge's carriers at 300 K", "program": "The DFT code and BoltzTraP2 26.3.1"}, "notes": ["A carrier's mass is the harmonic mean over directions.", "The distance to the next band is the least at one k-point, among the states within 0.1 eV of the edge.", "Coordinates of k are in the reciprocal axes of the conventional cell.", "The remaining notes are on the crystal's structure and ground state.", "In a crystal of molecules, the gap in r²SCAN+rVV10 was typically 35 to 45% narrower than by G₀W₀ in our tests."], "values": {"electron_mass_mₑ": 9.8, "electron_masses_by_direction_mₑ": {"at 6° from [101]": 6.8, "along b": 9.1, "at 24° from c": 20}, "electron_density_of_states_mass_mₑ": 9.1, "effective_density_of_conduction_states_at_300_K_per_cm3": 6.9e+20, "conduction_bottom_at": "zone-boundary point k = (0.5, 0.5, −0.5)", "distance_to_the_next_conduction_band_eV": 0.0, "hole_mass_mₑ": 4.9, "hole_masses_by_direction_mₑ": {"at 10° from the normal to the bc plane": 2.7, "along b": 5.5, "at 10° from c": 20}, "hole_density_of_states_mass_mₑ": 4.6, "effective_density_of_valence_states_at_300_K_per_cm3": 2.4e+20, "valence_top_at": "zone-boundary point k = (0.5, 0, 0)", "distance_to_the_next_valence_band_eV": 0.0}, "structure": {"cell": {"a": 13.714, "b": 6.735, "c": 6.026, "beta": 95.99}, "sites": [["C", "2a", 0, 0.1689, 0], ["C", "2a", 0.0162, 0.3295, 0.4263], ["C", "2a", 0.0917, 0.1874, 0.1189], ["C", "2a", 0.1006, 0.2694, 0.3336], ["C", "2a", 0.2709, 0.3097, 0.3731], ["C", "2a", 0.3652, 0.2864, 0.5005], ["C", "2a", 0.3724, 0.2133, 0.7222], ["C", "2a", 0.4512, 0.322, 0.3997], ["C", "2a", 0.4647, 0.1743, 0.8346], ["C", "2a", 0.5414, 0.2826, 0.5149], ["C", "2a", 0.5489, 0.2086, 0.7321], ["C", "2a", 0.8168, 0.2069, 0.9591], ["C", "2a", 0.9152, 0.2311, 0.0896], ["C", "2a", 0.9251, 0.3122, 0.3042], ["H", "2a", 0.0232, 0.3918, 0.593], ["H", "2a", 0.1562, 0.1321, 0.0495], ["H", "2a", 0.2343, 0.2139, 0.7107], ["H", "2a", 0.2699, 0.3465, 0.196], ["H", "2a", 0.446, 0.3776, 0.2301], ["H", "2a", 0.4694, 0.1147, 1.0022], ["H", "2a", 0.6202, 0.1765, 0.8195], ["H", "2a", 0.7852, 0.061, -0.0105], ["H", "2a", 0.7651, 0.3194, 1.0047], ["H", "2a", 0.8222, 0.2179, 0.78], ["H", "2a", 0.8604, 0.3627, 0.3775], ["H", "2a", 0.9939, 0.1031, 0.8349], ["O", "2a", 0.2923, 0.1798, 0.8249], ["N", "2a", 0.191, 0.2801, 0.4643], ["Cl", "2a", 0.6472, 0.316, 0.3829]], "relaxed_in": "r²SCAN+rVV10", "starting_structure": "a measured one from the Crystallography Open Database"}, "ground_state": {"method": "r²SCAN+rVV10", "program": "dft", "energy_above_hull_meV_per_atom": 226, "magnetic_order": "none"}, "notes_on_the_results": {"notes": ["Two bands meet at the conduction bottom, to within 5 meV.", "The remaining notes are on the crystal's structure and ground state.", "Its volume ends 7% smaller than in the measured structure from which it began. The calculation leaves out thermal and zero-point expansion."], "on_the_method": {"known_error": "We have no test on crystals of molecules or on bands as narrow as its electrons' and holes', whose masses depend strongly on the functional, and whose real carriers often hop as small polarons."}}, "run_times": {"this_property": ["r²SCAN+rVV10 single point with band energies, 6 runs (58 atoms, 24 k-points): from 8 s (bands at 1 k-point) to 1.9 min (bands at 320 k-points) on 16 vCPUs (AMD EPYC), summing to 5.5 min.", "BoltzTraP2, band interpolation and Boltzmann transport (58 atoms, 6 bands, 276 irreducible k-points): 3 s on 4 vCPUs (AMD EPYC).", "Together these used 89 vCPU-minutes."]}}